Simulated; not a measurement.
{"material": "amorphous Al₆₀Ti₄₀ oxide", "family": "amorphous high-κ oxides", "design": {"base": "Al", "second": "Ti", "second_percent": 40, "third": null, "third_percent": 0, "fourth": null, "fourth_percent": 0, "nitrogen": 0}, "nominal_atomic_percent": {"Al": 22.22, "O": 62.96, "Ti": 14.81}, "method": "The learned potential PET-MAD-S 1.6 cooled 6 melts of about 99 atoms (starting temperature 3000 to 3500 K) at 65 to 77 K/ps, with its pressure corrected to DFT's, to 45% of their starting temperature, and then to 300 K in a few ps. r²SCAN+rVV10 then relaxed each glass's atoms and volume at 0 K. Springs kept the hot anions from pairing. So fast a quench leaves more disorder than a real glass has, and the composition may really crystallise or unmix. VASP then calculated the cells in r²SCAN+rVV10 at one k-point, without spin. A learned potential proposes how the ions follow a strain or a field, and directions in which it slides are pinned. That can leave one cell's modulus a fifth too high. The moduli are Voigt's averages, an upper bound. Neighbours are counted within 1.32 times the cation's usual distance to its three nearest anions, and their means are over the cations. The mean bond length averages each kind of bond's median. The formation energy is from the elements' crystals and molecules, with no correction. The electrons' responses are plain r²SCAN's. The spectrum is of independent electrons on a finer mesh, with the empty bands raised by HSE06's shift. Tauc's line is fitted where α is 30,000 to 200,000 per cm, and no gap is given where it ends well below the cells' lowest transitions. The index is at 633 nm, from ε∞ in a finite field, with that spectrum's dispersion.", "check_against_measurements": {"summary": "Against measurements on dense films and bulk glasses of oxides and oxynitrides, this method's mean error, and its root-mean-square error in a change, were: density 1% low and 5% (45 cases); Young's modulus 18% low and 21% (29 cases); index 1% high and 3% (34 cases); dielectric constant κ 3% low and 37% (76 cases); Tauc gap 13% low and 23% (31 cases, and 1 with no value). Over amorphous materials of all sorts, they were 1% high and 2% for 50 bond lengths, and 1% high and 13% for 53 coordination numbers. No formation energy or thermal conductivity was compared.", "properties": {"density": {"bar": "met", "least_change_taken_as_resolved": "12%"}, "Young's modulus": {"bar": "missed, with an error in a change of 21% (23% among films), against a bar of 11% and 64% for predicting no change", "least_change_taken_as_resolved": "26%"}, "refractive index": {"bar": "missed, with an error in a change of 4.1% among films, against a bar of 3.5% and 19% for predicting no change", "least_change_taken_as_resolved": "7%"}, "dielectric constant κ": {"bar": "missed, with an error in a change of 37% (45% among films), against a bar of 15% and 90% for predicting no change", "least_change_taken_as_resolved": "57%"}, "Tauc gap": {"bar": "missed, with an error in a change of 23%, against a bar of 9% and 39% for predicting no change", "least_change_taken_as_resolved": "26%"}, "mean bond length": {"bar": "missed, with an error in a change of 2.7% among films, against a bar of 2% and 22% for predicting no change", "least_change_taken_as_resolved": "4%"}, "mean coordination number": {"bar": "missed, with an error in a change of 13% (15% among films), against a bar of 10% and 69% for predicting no change", "least_change_taken_as_resolved": "17%"}}}, "density_g_per_cm3": {"mean": 3.542, "standard_error": 0.028, "cells": 6}, "youngs_modulus_gpa": {"mean": 145.247, "standard_error": 7.993, "cells": 6}, "refractive_index": {"mean": 2.001, "standard_error": 0.014, "cells": 4}, "static_dielectric_constant": {"mean": 15.647, "standard_error": 1.043, "cells": 4}, "tauc_gap_ev": {"mean": 4.205, "standard_error": 0.082, "cells": 4}, "mean_coordination": {"mean": 5.027, "standard_error": 0.04, "cells": 6}, "mean_bond_length_angstrom": {"mean": 1.876, "standard_error": 0.004, "cells": 6}, "formation_energy_ev_per_atom": {"mean": -3.248, "standard_error": 0.006, "cells": 6}, "neighbours": {"Al": {"O": {"number": 4.674, "median_distance_angstrom": 1.818}}, "O": {"Al": {"number": 1.65, "median_distance_angstrom": 1.818}, "Ti": {"number": 1.307, "median_distance_angstrom": 1.95}}, "Ti": {"O": {"number": 5.557, "median_distance_angstrom": 1.95}}}, "spectrum": {"note": "Near and below the gap it includes the defect states that so fast a quench leaves.", "photon_energy_ev": [3.2, 3.7, 4.2, 4.7, 5.2, 5.7, 6.2, 6.7, 7.2], "epsilon_2": [0.0, 0.0, 0.034, 0.497, 1.797, 3.17, 3.673, 3.46, 3.287]}, "notes_on_the_results": {"remarks": ["HSE06's highest filled and lowest empty levels at Γ, which may be a defect's, lie 4.26, 4.09, 4.13, 4.12 eV apart in the cells. It puts the six levels on each side of the gap 1.26 eV further apart, on average, than r²SCAN does.", "Tauc's line is fitted to the cells' mean r²SCAN spectrum of independent electrons, raised by that much, where α is 30,000 to 200,000 cm⁻¹. α first reaches 10,000 cm⁻¹ at 4.35 eV and 100,000 cm⁻¹ at 4.95 eV.", "The cells' own indices are 1.988, 2.040, 2.000, 1.976, and those cells' mean density is 3.532 g/cm³."]}, "run_times": ["melt and quench on the learned potential PET-MAD-S 1.6 (with VASP's single points, to correct its pressure), 5 runs (97 to 100 atoms): 3,402 to 8,258 s each on 4 vCPUs (Intel Xeon).", "r²SCAN+rVV10 relaxation in VASP, 6 runs (97 to 100 atoms): 310 to 2,260 s each on 16 vCPUs (AMD EPYC, Intel Xeon).", "r²SCAN response to a field in VASP, 4 runs (97 to 100 atoms): 767 to 1,283 s each on 16 vCPUs (AMD EPYC, Intel Xeon).", "r²SCAN+rVV10 force constants in VASP, 4 runs (97 to 100 atoms): 513 to 763 s each on 16 vCPUs (AMD EPYC, Intel Xeon).", "r²SCAN+rVV10 elastic constants in VASP, 6 runs (97 to 100 atoms): 573 to 1,900 s each on 16 vCPUs (AMD EPYC).", "HSE06 levels in VASP, 4 runs (97 to 100 atoms): 91 to 182 s each on 16 vCPUs (AMD EPYC, Intel Xeon).", "r²SCAN optical spectrum in VASP, 4 runs (97 to 100 atoms): 309 to 646 s each on 16 vCPUs (AMD EPYC, Intel Xeon).", "melt and quench on the learned potential PET-MAD-S 1.6 (97 atoms): 8,110 s on 4 vCPUs (AMD EPYC)."]}